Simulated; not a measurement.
{"formula": "Fe3Ni12Pt", "space_group": "P4/mmm", "property": "Bader charges", "method": {"name": "r²SCAN, with Bader's analysis of the density", "program": "our DFT code", "known_error": "In our tests on over 100 crystals, our DFT code's and VASP's mean charges of an element differed by 0.01 e in the median, and by about 0.3 e at most, in perchlorates, where our DFT code's match a calculation with all the electrons."}, "notes": ["Sites are numbered by element in the order of the structure's list, and are given only where an element's atoms differ by 0.05 e or more.", "A Bader charge is not an oxidation state: in a salt it's usually smaller, and in an alloy it also counts how the atoms share the space.", "Our own script averages the atoms' charges, and gives any maximum of the density on a bond between two like atoms of a non-metal or metalloid to those atoms.", "Electrons between the atoms, as in an electride, count as an atom's unless the density has a maximum there.", "The values leave out spin–orbit coupling.", "The remaining notes are on the crystal's structure and ground state.", "r²SCAN puts the magnetic metals Cr, Fe and Co too low in energy beside many of their compounds, so one that has been made can seem unstable, most of all where that element is among its competing phases.", "r²SCAN can give a metal moments that are too large, or that the real one lacks, and can choose the wrong order."], "values": {"mean_charges_e": {"Fe": 0.52, "Ni": -0.07, "Pt": -0.68}, "charges_of_unlike_sites_e": {"Ni1": -0.17, "Ni2": 0.21, "Ni3": -0.14, "Ni4": -0.17, "Ni5": 0.02}, "mean_basin_volumes_Å3": {"Fe": 10.2, "Ni": 10.9, "Pt": 16.4}}, "structure": {"cell": {"a": 3.55, "c": 14.113}, "sites": [["Fe", "1a", 0, 0, 0], ["Fe", "2g", 0, 0, 0.2469], ["Ni", "1c", 0.5, 0.5, 0], ["Ni", "1d", 0.5, 0.5, 0.5], ["Ni", "2h", 0.5, 0.5, 0.2458], ["Ni", "4i", 0, 0.5, 0.1229], ["Ni", "4i", 0, 0.5, 0.3679], ["Pt", "1b", 0, 0, 0.5]], "relaxed_in": "r²SCAN", "starting_structure": "a calculated one from the Alexandria database"}, "ground_state": {"method": "r²SCAN", "program": "our DFT code", "energy_above_hull_meV_per_atom": 17, "magnetic_order": "ferromagnetic"}, "run_times": {"this_property": ["Our DFT code, r²SCAN single point with Bader charges (16 atoms, 1,176 k-points, spin-polarised): 3.4 min on 16 vCPUs (Intel Xeon)."]}}